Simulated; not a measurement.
{"property": "adsorption energy", "adsorbate": "C2H6", "adsorbate_name": "ethane", "adsorbate_formula": "C2H6", "surface": "TiN(111), with a full layer of O in the places of the next N, and H on one O in three", "series": ["Adsorption of ethyl compounds, EtX, on TiN(111), with a full layer of O in the places of the next N, and H on one O in three, changing the head group X", "Adsorption of C2H6 on the metals, nitrides and oxides that meet in selective deposition, changing the surface", "Adsorption of C2H6 on TiN(111), changing how the surface is ended"], "definition": "The energy of the slab with one adsorbate, less those of the relaxed clean slab and the free adsorbate, so that a negative one means binding. It has no zero-point, thermal or spin–orbit term.", "method": "Plane-wave PAW DFT, with a dipole correction and Gaussian smearing of 0.2 eV, extrapolated to none. r²SCAN+rVV10 relaxed the slabs at a cutoff of 570 eV with a shifted 2×2 mesh, and their energies are single points with a shifted 3×3 mesh. rev-vdW-DF2 and vdW-DF2 each relaxed the lowest structure and its references again, with no search of its own (so a looser form may be lower in it) and with the slab scaled to its own lattice, at 510 eV (570 for vdW-DF2). The free adsorbate is in a box, at Γ with 0.01 eV of smearing. The DFT code's cutoffs are the middle of a smooth edge, and its single points have its search for lower electronic states. The slab's runs have no spin.", "slab": "The slab was cut from the bulk crystal, with 7 atomic layers, of which 4 are Ti. The lowest 3 are held at the bulk's places. A held layer of O covers its back. Its cell has 48 Ti, 36 N, 24 O and 4 H, and one adsorbate on one side, which is 1.08 per nm².", "search": "The learned potential PET-MAD with D3 and another learned potential proposed poses from 240 starts and 48 further moves. DFT took a few steps in 10 trials, and went on to relax 3. The search was for the whole molecule, and didn't look for its reactions, whose products may lie much lower. Starts were put in contact, so a barrier may lie between the gas and a structure here.", "known_errors": "This sort of face wasn't checked against measurements. On others r²SCAN+rVV10 mostly bound small adsorbates too strongly, with mean errors of 23% for atoms, radicals and CO on bare metals, 31% for other molecules there and 41% on bare conducting compounds. Against the RPA on its own structures, on Cu, Ru, Mo and TiN, r²SCAN+rVV10 bound molecules more strongly by 0.42 eV on average (44%, in 38 cases), and atoms and radicals by 0.45 eV (12%, in 17). rev-vdW-DF2 did so by 21% and 13%. In 70 random cases, two searches that were at least as thorough as this one differed by over 0.05 eV in five (by up to 1.2 eV, or about 50%), and in a sixth only one of them found a minimum with the molecule whole. So a lower structure is missed in a few per cent or more. In 25 cases, 1.3 to 2 times the area moved the energy by 0.02 eV on average (1%), and 0.19 at most. On ten metallic faces two more held layers moved CO's and O's energies by 0.06 eV on average (2%), and by 0.13 at most.", "notes": ["The full, ordered layer is an idealised ending."], "adsorption_energy_eV": {"r²SCAN+rVV10": -0.29, "rev-vdW-DF2": -0.25, "vdW-DF2": -0.27}, "agreement": "The 3 functionals agree on the sign. They span 0.04 eV, or 14% of r²SCAN+rVV10's value.", "in_r²SCAN+rVV10": {"geometry": {"about": "A bond here is a distance within 0.4 Å of the sum of two covalent radii, or 0.3 Å with H.", "binding": "No atom of it is within bonding distance of the surface, and it has no ordinary hydrogen bond.", "pair_that_comes_nearest_to_a_bond_ang": {"adsorbate H to surface O": 2.46}, "height_of_its_lowest_C_over_the_outermost_O_ang": 2.95, "its_most_changed_bonds_free_and_adsorbed_ang": {"C–H": [[1.091, 1.095], [1.091, 1.093], [1.091, 1.092], [1.091, 1.092]], "C–C": [[1.522, 1.524]]}, "largest_move_in_the_slab_but_for_H_ang": {"Ti": 0.01}, "shortest_distance_to_its_periodic_images_ang": 7.62}, "parts_of_the_energy_eV": {"straining_the_slab": 0.0, "straining_the_adsorbate": 0.01, "joining_the_two_in_those_shapes": -0.3}, "rVV10's_term_within_the_whole_eV": -0.18, "bader_charges_e": {"net_on_the_adsorbate's_atoms": 0.0}, "dipole_of_the_free_adsorbate_debye": 0.0, "work_function_clean_and_covered_eV": [3.53, 3.55], "structure": {"about": "In Å, from the slab's nearest atom, with z along the outward normal.", "cell_ang": [[10.347, 0.0, 0.0], [-5.174, 8.961, 0.0], [0.0, 0.0, 31.0]], "adsorbate": ["C -2.96 0.26 1.92", "C -1.52 0.76 2.01", "H -3.26 -0.26 2.83", "H -3.07 -0.42 1.08", "H -3.65 1.10 1.77", "H -0.82 -0.08 2.10", "H -1.37 1.40 2.88", "H -1.26 1.35 1.12"], "nearest_atoms_of_the_slab": ["H 0.00 0.00 0.00", "H -5.12 0.00 0.00", "O -2.55 -1.50 -1.08", "O -2.55 1.49 -1.08", "O 0.03 -0.01 -0.96", "O -5.13 -0.01 -0.96", "O 0.03 2.98 -1.07", "Ti -1.76 0.00 -2.10", "H -2.55 4.47 0.00", "Ti -4.23 -1.57 -2.10", "Ti -1.65 2.91 -2.10", "O -5.14 2.98 -1.07"]}}, "as_the_other_functionals_relaxed_it": {"rev-vdW-DF2": {"lattice_longer_by_percent": 0.1, "distance_from_its_H_to_O_ang": 2.49}, "vdW-DF2": {"lattice_longer_by_percent": 2.5, "distance_from_its_H_to_O_ang": 2.56}}, "orbital_levels_from_the_vacuum_eV": {"about": "An empty level within 1.2 eV of the vacuum is left out.", "r²SCAN+rVV10": {"free_adsorbate": {"highest_filled": -8.42}}}, "runs_below": "They are those on the slab with its adsorbate, and any that ran out of memory. The references' had like inputs, and are left out with their warnings. The first steps were stopped after six on purpose, which the DFT code can call a failure.", "run_times": ["relaxations with a learned potential, and not DFT (120 atoms): 31 s on one shared H100.", "search for poses with the learned potential PET-MAD-S 1.6.0 and D3 (120 atoms): 1,429 s on 16 vCPUs (AMD EPYC).", "r²SCAN+rVV10 first steps from several poses in the DFT code, 3 runs (120 atoms): 918 to 1,703 s each on 8 vCPUs (AMD EPYC, Intel Xeon).", "r²SCAN+rVV10 relaxation, 3 runs (120 atoms): 118 to 394 s each on 8 vCPUs (AMD EPYC, Intel Xeon).", "run in the DFT code that needed more memory, 2 runs: 444 to 1,411 s each on 8 vCPUs (AMD EPYC, Intel Xeon).", "r²SCAN+rVV10 single point (120 atoms): 392 s on 16 vCPUs (AMD EPYC).", "r²SCAN+rVV10 single point (120 atoms): 501 s on 8 vCPUs (AMD EPYC).", "rev-vdW-DF2 relaxation (120 atoms): 1,305 s on 8 vCPUs (Intel Xeon).", "rev-vdW-DF2 single point (120 atoms): 169 s on 8 vCPUs (Intel Xeon).", "vdW-DF2 relaxation (120 atoms): 622 s on 8 vCPUs (AMD EPYC).", "vdW-DF2 single point (120 atoms): 158 s on 8 vCPUs (AMD EPYC)."]}